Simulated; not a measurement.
{"formula": "RbICl2", "space_group": "R-3m", "property": "refractive index and optical absorption", "method": {"name": "r²SCAN+rVV10 by independent particles, moved to HSE06's gap, without excitons, local fields, phonons or spin–orbit coupling", "program": "dft", "known_error": "In our tests on 54 crystals with direct gaps over 1.2 eV, it missed the refractive index measured below the gap by 3% on average, while Abbe numbers were about a quarter too high, and absorption near the edge was often only half the measured."}, "notes": ["Local fields, which are strong in a molecule or a molecular ion, would lower the index most along its bonds, and can halve the birefringence. If p, d or f levels of I form a band edge, spin–orbit coupling mixes them, which can brighten a weak or forbidden transition, though not one that parity forbids.", "The onsets share the error of HSE06's gap. In our tests on 150 semiconductors to which it gave 1 to 4 eV, HSE06 missed the measured gap by 0.3 eV on average, and was up to about 1 eV too narrow in ionic ones.", "Coordinates of k are in the reciprocal axes of the conventional cell.", "The remaining notes are on the crystal's structure and ground state.", "The gap of a halide in r²SCAN+rVV10 is typically 25 to 35% too narrow, by our tests."], "caution": "Some of these results are doubtful; see the notes after them.", "structure": {"cell": {"a": 6.034, "c": 12.198}, "sites": [["Rb", "3a", 0, 0, 0], ["I", "3b", 0, 0, 0.5], ["Cl", "6c", 0, 0, 0.2907]], "relaxed_in": "r²SCAN+rVV10", "starting_structure": "a calculated one from the Alexandria database"}, "values": {"refractive_index_at_long_wavelengths": 1.9, "electronic_permittivity": 3.73, "refractive_index_at_589_nm": 1.97, "refractive_index_at_589_nm_by_polarisation": {"across c": 1.71, "along c": 2.49}, "birefringence_at_long_wavelengths": 0.667, "birefringence_at_589_nm": 0.781, "abbe_number": 18, "onset_of_direct_absorption_at_1_per_μm_eV": 3.5, "onset_above_band_gap_eV": 0.39, "onset_of_direct_absorption_at_10_per_μm_eV": 5.16, "direct_absorption_at_589_nm_per_μm": 0, "efficiency_of_an_ideal_solar_cell_0.5_μm_thick_by_direct_absorption_percent": 1.1}, "ground_state": {"method": "r²SCAN+rVV10", "program": "dft", "energy_above_hull_meV_per_atom": 22, "magnetic_order": "none"}, "notes_on_the_results": {"notes": ["Every transition is moved up by 0.85 eV, which makes the least direct gap 3.49 eV, as in HSE06. The band gap in HSE06 is 3.11 eV, and without phonons nothing is absorbed between the two.", "The transition across r²SCAN+rVV10's least direct gap, at the zone-boundary point k = (0, 0.5, 1), is forbidden or nearly so: its Kane energy 2|p|²/m is under 0.01 eV. The first transition at that point whose mean Kane energy is 1 eV or more lies 1.97 eV higher.", "Up to 10 eV, the mean ε₂, smoothed by 0.1 eV, has peaks of 1.0 at 3.8 eV and 18 at 5.4 eV.", "The mean indices, the absorption, its onsets and the efficiency are from n and k averaged over the three principal polarisations, whose permittivities are the eigenvalues of the complex tensor. The electronic permittivity is the mean of those eigenvalues in the static limit, and so needn't be the mean index squared.", "Sunlight (AM1.5G) offers 1.3 mA/cm² above the band gap of 3.11 eV, of which a film 500 nm thick on a mirror, with no reflection at its front, absorbs 0.4 by direct transitions. With only the radiative loss of a perfect absorber with that gap, a film's efficiency would be 1.1%. With so indirect a gap a real film also absorbs with a phonon's help, as silicon does, and could be far more efficient.", "At photon energies where a polarisation has a negative ε₁ and an ε₂ under 0.05, it reflects light and hardly absorbs it, so its k counts as zero in the absorption, the onsets and the efficiency.", "Spin–orbit coupling, which is left out, narrows the least direct gap by 0.12 eV, and may move the onsets by as much.", "The remaining notes are on the crystal's structure and ground state.", "The crystal lies 22 meV per atom above another structure of this formula, one from our own calculations in space group Pnma."]}, "run_times": {"this_property": ["HSE06 single point with band energies (4 atoms, 80 k-points, bands at 3 k-points): 15 s on 16 vCPUs (Intel Xeon).", "r²SCAN+rVV10 single point with independent-particle optics (4 atoms, 175 k-points, 43 bands, k·p interpolation between the k-points): 18 s on 4 vCPUs (Intel Xeon).", "r²SCAN+rVV10 single point with independent-particle optics (4 atoms, 175 k-points, 1 k-point for the optics, 10 empty bands): 12 s on 4 vCPUs (Intel Xeon).", "Together these used 6.0 vCPU-minutes."]}}